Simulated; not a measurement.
{"formula": "RbNa2Np2O7", "space_group": "P-1", "property": "magnetic ground state among collinear orders", "method": {"name": "r²SCAN+U (U = 1 eV on Np)", "program": "dft", "known_error": "Our tests don't give its error for the magnetic order of a compound of Np or Pu, and it can choose the wrong order, or give one to a crystal that really has none."}, "notes": ["The moments are spins alone, and a site's is that within a sphere whose radius is about 0.4 of its atom's shortest bond.", "A label such as Np2 counts that element's sites, in the structure's order.", "The values with spin–orbit coupling rest on a further run, with no atom moved and the spins started along c. All the others leave it out. A small change in an actinide's spin doesn't show that the coupling matters little.", "The moments on neptunium are the spins alone, without the orbital moment, which opposes the spin and is usually as large or larger. The real moments on neptunium, and their order, may be quite different, or they may vanish.", "With spin–orbit coupling a gap in r²SCAN+U is usually too narrow, so it needn't be nearer the real one than the gap without.", "With a U, an order of the f orbitals can distort a crystal far more than it really does."], "caution": "Some of these results are doubtful; see the notes after them.", "structure": {"cell": {"a": 6.128, "b": 6.133, "c": 10.179, "alpha": 89.78, "beta": 72.71, "gamma": 89.94}, "sites": [["Rb", "2i", 0.2497, 0.2498, 0.0001], ["Na", "2i", 0.2464, 0.0001, 0.4995], ["Na", "2i", 0.2469, 0.4996, 0.4994], ["Np", "2i", 0.1383, 0.7501, 0.2232], ["Np", "2i", 0.3598, 0.7499, 0.7802], ["O", "2i", 0.0353, 0.7501, 0.4282], ["O", "2i", 0.0968, 0.4856, 0.7793], ["O", "2i", 0.099, 0.0116, 0.7798], ["O", "2i", 0.2571, 0.7509, 0.9852], ["O", "2i", 0.3754, 0.9861, 0.2215], ["O", "2i", 0.3776, 0.5117, 0.2222], ["O", "2i", 0.4596, 0.749, 0.5817]], "relaxed_in": "r²SCAN+U (U = 1 eV on Np)", "starting_structure": "a calculated one from the Alexandria database"}, "values": {"magnetic_order": "antiferromagnetic", "kind_of_order_is_decided_in_this_method": false, "net_moment_μB_per_formula_unit": 0.0, "site_moments_μB": {"Np2": [1.67, -1.67], "Np1": [1.07, -1.07], "O4": [0.06, -0.06], "O7": [0.1, -0.1], "O1": [0.06, -0.06], "O5": [0.06, -0.06], "O2": [0.06, -0.06], "O6": [0.06, -0.06], "O3": [0.06, -0.06]}, "with_spin_orbit": {"sizes_of_spin_moments_μB": {"Np": {"from": 0.99, "to": 1.57}}}, "without_it_on_the_same_k_points": {"sizes_of_spin_moments_μB": {"Np": {"from": 1.07, "to": 1.67}}}, "list_of_orders_from_another_structure_or_filling": [{"order": "spins opposed in all of the Np–Np pairs at 4.26 Å, all at 4.31 Å, all at 4.33 Å and half at 6.21 Å", "energy_meV_per_magnetic_atom": -31}, {"order": "spins opposed in none of the Np–Np pairs at 4.26 Å, all at 4.31 Å, all at 4.33 Å and half at 6.21 Å", "energy_meV_per_magnetic_atom": -12.3}, {"order": "spins opposed in all of the Np–Np pairs at 4.26 Å, none at 4.31 Å, none at 4.33 Å and none at 6.21 Å", "energy_meV_per_magnetic_atom": -11.5}, {"order": "the ground state's order (spins opposed in all of the Np–Np pairs at 4.26 Å, none at 4.31 Å, none at 4.33 Å and all at 6.21 Å)", "energy_meV_per_magnetic_atom": -11.2}, {"order": "parallel spins", "energy_meV_per_magnetic_atom": 0}]}, "ground_state": {"method": "r²SCAN+U", "program": "dft", "energy_above_hull_meV_per_atom": 50}, "notes_on_the_results": {"notes": ["By their coarse meshes of k-points, the list's energies can be several meV off.", "The crystal's structure is within 0.1 Å of space group Cmcm.", "The crystal's relaxation began in space group I4/mmm with 12 atoms in the primitive cell, and didn't keep that symmetry.", "The magnetic order is undecided, since the lowest states are too close to rank with confidence. One of them has a net moment of 1.0 μB per formula unit, and the values are for another. Spins are opposed in all of the Np1–Np2 pairs at 4.31 Å and in none at 4.34 Å. The spins form alternating (001) layers, 4.3 to 5.4 Å apart. The pairs that O bridges at over 140° are Np–O–Np at 4.31 Å (180°), all opposed; and Np–O–Np at 4.34 Å (179 to 180°), all parallel.", "This is the lowest state found from 13 collinear starts. The list's distances and energies, per Np, are from rougher runs with fewer k-points, on the structure to which parallel spins first relaxed. With the two compared states relaxed and with the full k-points, this state lies 8.1 meV per Np below parallel spins. The order that is lowest in the list ends 0.3 meV per Np above this one. The gap depends on the order: in r²SCAN+U and on the same k-points, another state, with a net moment of 1.0 μB per formula unit, has a gap that is 0.09 eV wider. The list leaves out further states, from −4.3 up. In the list, the states at −11.5, −11.2 and 0 are metals.", "Parallel spins gain 170 meV per Np by a distortion that changes the crystal's symmetry, to which an opposed order led, and the comparison allows for that. Much of that gain may come from another filling of the f orbitals, and not from the atoms' moves.", "The list is from before parallel spins gained 170 meV per Np, so its differences hold much of that gain, and aren't couplings of the spins.", "The electrons with a U may settle in several states, and this is the lowest that a search found in this cell. The orbitals with a U have less symmetry than the starting structure, and the atoms were free to follow. A run that starts from free atoms' orbitals, with high parallel spins, ends instead in a metal. That lies 12 meV per atom above the lowest state that a search of the orbitals finds, with both on a starting guess that a learned potential had relaxed and DFT hadn't."]}}